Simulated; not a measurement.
{"formula": "SrIrGa2", "space_group": "R-3m", "property": "electric field gradients and quadrupole couplings", "method": {"name": "r²SCAN", "program": "dft", "known_error": "These runs use's own PAW data, which differ from the ground state's."}, "notes": ["The gradients are for atoms at rest. Vzz is the tensor's principal value of largest size. A coupling is the size of eQVzz/h, for the isotope's tabulated quadrupole moment Q (Stone, IAEA, INDC(NDS)-0833, 2021).", "Spin–orbit coupling is left out, which can move the gradients at and beside Ir. In our tests it moved some heavy elements' by next to nothing, and Bi's in Bi₂Se₃ by over half."], "caution": "Some of these results are doubtful; see the notes after them.", "structure": {"cell": {"a": 4.275, "c": 16.551}, "sites": [["Sr", "3a", 0, 0, 0], ["Ir", "3b", 0, 0, 0.5], ["Ga", "6c", 0, 0, 0.202]], "relaxed_in": "r²SCAN", "starting_structure": "a calculated one from the Alexandria database"}, "values": {"sites": {"Sr": {"Vzz_1e21_V_per_m2": -2.57, "asymmetry": 0.0, "isotope": "87Sr", "quadrupole_coupling_size_MHz": 18.9, "highest_NQR_line_MHz": 3.16}, "Ir": {"Vzz_1e21_V_per_m2": 13.3, "asymmetry": 0.0, "Vzz_axis": "along c", "isotope": "191Ir", "quadrupole_coupling_size_MHz": 263, "highest_NQR_line_MHz": 132}, "Ga": {"Vzz_1e21_V_per_m2": 13.0, "asymmetry": 0.0, "isotope": "69Ga", "quadrupole_coupling_size_MHz": 53.8, "highest_NQR_line_MHz": 26.9}}}, "ground_state": {"method": "r²SCAN", "program": "dft", "energy_above_hull_meV_per_atom": 31, "magnetic_order": "none"}, "notes_on_the_results": {"notes": ["By Löwdin's projections in the DFT code, Ir's d orbitals hold 8.11 electrons, and dxy + dx²−y² − (dxz + dyz)/2 − dz² is −0.06, with z along the axis of Vzz. These counts move charge from anions to cations, so they compare only between sites with like neighbours, and to about 0.03 electron. A positive imbalance makes Vzz more positive, but uneven p orbitals, which aren't counted, often outweigh it.", "The gradient at Ir is less sure than the known error says.", "At Sr and Ga, a coarser mesh of k-points may change the gradient by up to a quarter, or by 0.04 × 10²¹ V/m² where it is small."]}, "run_times": {"this_property": ["r²SCAN single point with electric field gradients (4 atoms, 12,544 k-points): 41 s on 4 vCPUs (Intel Xeon).", "r²SCAN single point with electric field gradients on a coarser k-mesh as a check (4 atoms, 5,324 k-points): 50 s on 4 vCPUs (Intel Xeon).", "r²SCAN single point (4 atoms, 2,560 k-points): 23 s on 4 vCPUs (AMD EPYC).", "Together these used 7.6 vCPU-minutes."]}}